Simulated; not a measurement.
{"formula": "Sc3Ti2Zn3", "space_group": "Immm", "property": "magnetic ground state among collinear orders", "method": {"name": "r²SCAN", "program": "dft", "known_error": "On metals with no moment on V to Ni or in an f shell in our tests, it told rightly whether a magnet has a net moment or is an antiferromagnet in 4 of 7, gave moments to 7 of 18 that have no magnetic order, and made weak magnets' moments several times too large. Its competing phases and elements may have used any of our builds. Put on one zero, their energies agreed within 0.13 meV per atom in nine of ten, but about one magnetic run in fifty ended in another state."}, "notes": ["The moments are spins alone, and a site's is that within a sphere whose radius is about 0.4 of its atom's shortest bond.", "A label such as Sc2 counts that element's sites, in the structure's order.", "r²SCAN can give a metal moments that are too large, or that the real one lacks, and can choose the wrong order."], "caution": "Some of these results are doubtful; see the notes after them.", "structure": {"cell": {"a": 3.251, "b": 4.662, "c": 19.304}, "sites": [["Sc", "2a", 0, 0, 0], ["Sc", "4j", 0.5, 0, 0.3737], ["Ti", "4i", 0, 0, 0.2361], ["Zn", "2c", 0.5, 0.5, 0], ["Zn", "4j", 0.5, 0, 0.1224]], "relaxed_in": "r²SCAN", "starting_structure": "a calculated one from the Alexandria database"}, "values": {"magnetic_order": "antiferromagnetic", "kind_of_order_is_decided_in_this_method": true, "net_moment_μB_per_formula_unit": 0.0, "site_moments_μB": {"Sc2": [0.03, -0.03], "Ti": [0.65, -0.65]}, "list_of_orders": [{"order": "spins opposed in none of the Ti–Ti pairs at 2.86 Å and all at 9.22 Å", "energy_meV_per_magnetic_atom": -2.9}, {"order": "parallel spins", "energy_meV_per_magnetic_atom": 0}, {"order": "the ground state's order (spins opposed in half of the Ti–Ti pairs at 2.86 Å and none at 9.22 Å)", "energy_meV_per_magnetic_atom": 4.0}, {"order": "spins opposed in half of the Ti–Ti pairs at 2.86 Å and all at 9.22 Å", "energy_meV_per_magnetic_atom": 4.2}, {"order": "spins opposed in all of the Ti–Ti pairs at 2.86 Å and all at 9.22 Å (0.3 μB on Ti)", "energy_meV_per_magnetic_atom": 54}]}, "ground_state": {"method": "r²SCAN", "program": "dft", "energy_above_hull_meV_per_atom": 60}, "notes_on_the_results": {"notes": ["By their coarse meshes of k-points, the list's energies can be several meV off.", "Spins are opposed in half of the Ti–Ti pairs at 2.89 Å and in all at 3.25 Å. The spins form (101) layers 1.5 to 1.7 Å apart, two up and two down.", "This is the lowest state found from 14 collinear starts. The list's distances and energies, per Ti, are from rougher runs with fewer k-points, on the structure relaxed from parallel spins. With the two compared states relaxed and with the full k-points, this state lies 8.0 meV per Ti below parallel spins. The order that is lowest in the list ends 2.6 meV per Ti above this one. The list leaves out further states, from +8.8 up.", "In its magnetic order, a distortion strains the crystal by up to 0.2% and shifts atoms by up to 0.02 Å, which is averaged out in the structure that is given."]}}